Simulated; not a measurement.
{"property": "XPS core-level shifts at a defect", "host": "zinc-blende ZnS", "formula": "ZnS", "space_group": "F-43m", "defect": "Cl on a site of S next to a vacancy of Zn", "symbol": "Cl_S–v_Zn(-1)", "charge": -1, "series": ["Core-level shifts of Cl in zinc-blende ZnS", "Core-level shifts of the host's atoms around a guest on a site of S next to a vacancy of Zn in zinc-blende ZnS"], "method": "Every value is calculated by DFT, and not measured, in the plane-wave PAW program VASP 6.6.1. The cell has 216 sites, on a lattice from r²SCAN in our DFT code, with one mean-value k-point, a cutoff of 320 eV, a finer grid for the density than usual and the PAW files Cl_GW, S_GW and Zn. The start is the lowest state of this charge in an earlier search of many sites, shapes and spins, in r²SCAN and HSE06. Its relaxation is in the meta-GGA r²SCAN, as a closed shell. That state's bonds, charges and core levels are used to choose at most three atoms, within 5.5 Å of the defect. On that structure, r²SCAN, the screened hybrid HSE06 and the GGA PBEsol give each one's binding energy as the difference of two total energies (ΔSCF), without and with a whole core hole. Its electron leaves the cell, the valence electrons relax, and the atoms and the other core electrons are held. The hole has no spin, and there is no spin–orbit coupling. Such an energy holds a constant of the PAW file, so only its shift is given, from a reference in the same supercell. Our own code aligns each cell with the perfect one by its far atoms' core levels, and takes out the potential of a charged defect's images, as Kumagai and Oba's point charges (Phys. Rev. B 89, 195205) in the crystal's calculated static permittivity. Bader charges are from critic2, with the smooth valence density summed in the whole density's basins, so they can differ from all-electron ones. The warm-ups start from neutral atoms' density, which in a charged cell draws a harmless warning from VASP's mixer (BRMIX).", "definitions": "A positive shift is to a higher binding energy. It's that between two peaks of one sample, with one Fermi level, in the limit of few defects. A defect that moves the Fermi level also moves all the peaks together, which isn't counted. A charged defect's own potential is counted, with no screening by free carriers or by a nearby defect of the other sign. The initial-state part is from the Kohn–Sham core level in the ground state, and the screening part is the rest, which is negative where the electrons screen the hole better than at the reference. The final state is the one that an SCF with a closed shell reached, and there are no satellites, widths or intensities. Few atoms lie beside a dilute defect, so a shift doesn't show that its peak could be seen. A small v is a vacancy.", "lab_check": "This method missed its lab check, whose mark was a mean miss of 25%. On 36 shifts of a host's atom with one or two known bonds changed, r²SCAN's mean miss was 0.63 eV, or 56% of the measured shifts' mean size (59% in HSE06 and 52% in PBEsol). Of the 34 that were measured at 0.3 eV or more, it gave 33 the right sign and 1 almost no shift, but it gave the smaller shift of Si–H in silicon the wrong sign. All are lines of O, C, Si, Ge or As, so no metal's line was checked, and none was measured at a lone defect in a bulk crystal. They are of the same bond at a surface, at an interface or in a film, where its strain, screening and charge differ. Our shift was too large in 13 of the 14 where our defect was charged (mostly O–H), and too small in 15 of the 22 where it was neutral. On 6 shifts between two forms of a guest, mostly in heavily doped or implanted samples, r²SCAN's mean miss was 2.55 eV (89%), with every sign right. Most of that miss is from two shifts in SiO₂ between forms of opposite charge, which it made about 2.5 times too large.", "known_error": "In our tests in r²SCAN, a cell about twice as large moved 35 shifts at 16 charged defects by a mean 0.02 eV (1.5% of their mean size) and at most 0.08, and 12 shifts at 6 neutral ones by a mean 0.04 eV (6%) and at most 0.15, at a deep defect in silicon. A cutoff of 600 eV with harder PAW files for the light elements moved 20 shifts by a mean 0.01 eV (0.7%). Like atoms' core levels in the perfect cells differ by up to 0.04 eV, and mostly by under 0.01, so a shift of under 0.1 eV means little. Searching 61 defects again, with three times the random moves, found a lower state at 7 of their 183 stable charges (4%).", "notes": ["In our tests on a few gas molecules, the frozen core of this PAW file for S made S 2p shifts about 6% larger than all-electron ΔSCF's in PySCF."], "lines": [{"line": "Cl 2p", "atom": "Cl1", "which": "the defect's own Cl", "neighbours_in_r²SCAN": "3 Zn at 2.44 Å", "Bader_charge_in_r²SCAN_e": -0.62, "against": "the line of Cl_S(+1) in the same crystal", "shift_eV": {"r²SCAN": -1.04, "HSE06": -1.07, "PBEsol": -0.97}, "agreement_between_methods": "The three methods agree on the sign. They span 0.10 eV, or 10% of their mean size.", "parts_in_r²SCAN_eV": {"initial_state": -1.15, "screening": 0.11}, "alignment_and_images_included_in_r²SCAN_eV": -0.59, "reference_sites_in_r²SCAN": [{"neighbours": "4 Zn at 2.56 to 2.57 Å", "Bader_charge_e": -0.66}]}, {"line": "Zn 2p", "atom": "Zn5", "which": "the Zn whose bonds the defect changes most, or one of several such, which is on or near a site of its own, 2.4 Å from the nearest part of the defect", "neighbours_in_r²SCAN": "3 S at 2.30 to 2.32 Å and 1 Cl at 2.44 Å", "Bader_charge_in_r²SCAN_e": 0.98, "against": "the line of Zn in the perfect crystal", "shift_eV": {"r²SCAN": 0.03, "HSE06": 0.04, "PBEsol": 0.0}, "agreement_between_methods": "The three methods agree that it's within 0.1 eV of zero. They span 0.04 eV.", "parts_in_r²SCAN_eV": {"initial_state": -0.11, "screening": 0.14}, "alignment_and_images_included_in_r²SCAN_eV": -0.31, "reference_sites_in_r²SCAN": [{"neighbours": "4 S at 2.33 Å", "Bader_charge_e": 0.94}]}, {"line": "S 2p", "atom": "S4", "which": "the S whose bonds the defect changes most, or one of several such, which is on or near a site of its own, 2.2 Å from the nearest part of the defect", "neighbours_in_r²SCAN": "3 Zn at 2.26 to 2.27 Å", "Bader_charge_in_r²SCAN_e": -0.89, "against": "the line of S in the perfect crystal", "shift_eV": {"r²SCAN": -1.23, "HSE06": -1.27, "PBEsol": -1.16}, "agreement_between_methods": "The three methods agree on the sign. They span 0.11 eV, or 9% of their mean size.", "parts_in_r²SCAN_eV": {"initial_state": -1.29, "screening": 0.06}, "alignment_and_images_included_in_r²SCAN_eV": -0.31, "reference_sites_in_r²SCAN": [{"neighbours": "4 Zn at 2.33 Å", "Bader_charge_e": -0.94}]}], "structure_in_r²SCAN": {"shape": "One Cl lies on a 4-fold site of S, with 3 Zn at 2.44 Å. A 4-fold site of Zn is empty, 2.44 Å from the Cl.", "largest_force_eV_per_Å": 0.02, "triplet_above_the_closed_shell_at_this_structure_and_k_point_eV": 3.02, "nearest_and_most_shifted_atoms": {"columns": "atom, x, y and z (Å from the defect's middle), Bader charge (e), and initial-state shift (eV; Cl 2p, S 2p and Zn 2p) from its own site in the perfect crystal, or for one of the defect's own atoms from its reference", "rows": ["Cl1 -0.703 -0.704 0.705 -0.62 -1.15", "S2 1.981 -0.586 -1.982 -0.89 -1.29", "S3 1.981 1.983 0.585 -0.89 -1.29", "S4 -0.587 1.983 -1.983 -0.89 -1.29", "Zn5 -2.061 0.793 2.063 +0.98 -0.11", "Zn6 -2.059 -2.061 -0.796 +0.98 -0.11", "Zn7 0.796 -2.064 2.067 +0.97 -0.10", "Zn8 3.323 0.654 -3.326 +0.93 -0.63", "Zn9 3.326 3.325 -0.654 +0.93 -0.63", "Zn10 0.652 3.326 -3.326 +0.93 -0.63", "Zn11 3.360 0.784 1.907 +0.93 -0.58", "Zn12 0.782 -1.908 -3.362 +0.93 -0.58", "Zn13 -1.910 0.784 -3.362 +0.93 -0.58", "Zn14 0.781 3.362 1.907 +0.93 -0.58", "Zn15 -1.911 3.361 -0.783 +0.93 -0.58", "Zn16 3.361 -1.909 -0.784 +0.93 -0.58"]}, "references": {"Cl_S(+1)": "One Cl lies on a 4-fold site of S, with 4 Zn at 2.56 to 2.57 Å."}, "primitive_cell_Å": ["2.6951 -2.6951 0.0000", "-2.6951 0.0000 -2.6951", "2.6951 2.6951 0.0000"], "supercell_matrix": [[-3, 0, 3], [-3, 0, -3], [-3, -6, -3]], "nearest_image_Å": 16.2}, "run_times": ["r²SCAN relaxation in VASP, with core levels and a triplet's single point, 2 runs (215 to 216 atoms): 1,536 to 1,843 s each on 16 vCPUs (AMD EPYC).", "r²SCAN relaxation of the perfect cell in VASP, with core levels (216 atoms): 794 s on 16 vCPUs (Intel Xeon).", "r²SCAN single point in VASP, and its Bader charges in critic2, 3 runs (215 to 216 atoms): 1,054 to 1,462 s each on 16 vCPUs (AMD EPYC, Intel Xeon).", "r²SCAN single points without a core hole and with each, in VASP, from a semilocal warm-up, 4 runs (215 to 216 atoms): 948 to 4,216 s each on 16 vCPUs (AMD EPYC).", "HSE06 single point without a core hole, in VASP, from a semilocal warm-up, 3 runs (215 to 216 atoms): 3,225 to 3,488 s each on 16 vCPUs (AMD EPYC, Intel Xeon).", "HSE06 single point with a core hole, in VASP, from a semilocal warm-up, 6 runs (215 to 216 atoms): 3,399 to 4,571 s each on 16 vCPUs (AMD EPYC, Intel Xeon).", "PBEsol single points without a core hole and with each, in VASP, from a semilocal warm-up, 4 runs (215 to 216 atoms): 1,178 to 1,756 s each on 16 vCPUs (AMD EPYC, Intel Xeon).", "PBEsol single point without a core hole, in VASP, from a semilocal warm-up (216 atoms): 475 s on 16 vCPUs (AMD EPYC)."]}